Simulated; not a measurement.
{"material": "amorphous SiO₂/largely crystalline HfO₂ with an oxide layer of 50% Ga and 50% Li", "family": "dipole layers between amorphous silica and largely crystalline hafnia", "design": {"dopant": "Li", "codopant": "Ga", "share": 50}, "added_cations_1e14_per_cm2": {"Ga": 3.63, "Li": 3.63}, "method": "Learned potentials made this structure. NEP89 quenched the two films, and PET-MAD relaxed them, and then, with every mass set to 25 u, melted the middle of the stack at 5000 K, held it at 3200 K for 4.5 ps, cooled it to 1400 K in 9 ps and then to 100 K, and relaxed it. r²SCAN at 500 eV (PAW, Γ point, dipole correction) then relaxed it for up to 12 steps, towards 0.12 eV/Å. Atoms tagged 0 stayed where the potentials put them, and those tagged 2 moved as one body. The undoped stacks' and crystalline oxides' values were calculated beforehand in the DFT code, with the same PAW files. A threshold shift is the vacuum step of a blank, which is the same stack with a layer of HfO₂, less this stack's.", "check_against_measurements": "This method missed its check: for six elements, differences between mean shifts were 0.32 V off, where 0.25 was allowed and predicting no change gives 0.44. That supports a large change's direction, and not its size. The other quantities are unchecked. No measured shift was compared for Ga. No measured shift was compared for Li.", "limits": "There is no silicon channel, gate metal or fixed charge, and the layer was put at the interface by hand. The potentials have no explicit long-range electrostatics. PET-MAD's energies favour large dipoles more than r²SCAN's do, so it probably exaggerates differences between layers. The slab's free faces can set its gap. The melt's height is fixed by an assumed volume for each oxide, which the added thickness mostly repeats.", "note": "This is one small glass. Its step scatters from glass to glass by 0.6 to 1.2 V, depending on the layer, so only the mean of many is a prediction. A state's shares are as the DFT code divides it among the atoms, and another division would give other shares.", "zero_of_the_shifts": "The blank only adds HfO₂ to HfO₂, which should shift nothing, yet its vacuum step lies 0.26 ± 0.05 V from that of the stack with no layer, for an unknown cause. So the zero of these shifts is unsure by about that much, and those from the blank were mostly more negative than the measured ones.", "threshold_shift_of_all_cells_V": {"mean": -0.603, "standard_error": 0.082, "cells": 127, "mean_from_the_stack_with_no_layer": -0.336}, "r2SCAN": {"vacuum_step_hafnia_less_silica_eV": 0.555, "slab_gap_eV": 3.649, "highest_filled_state_shares": {"O": 0.95, "Si": 0.0, "Hf": 0.05, "Li": 0.0, "Ga": 0.0}, "lowest_empty_state_shares": {"O": 0.66, "Si": 0.28, "Hf": 0.01, "Li": 0.02, "Ga": 0.02}, "threshold_shift_V": -1.439, "largest_force_left_eV_per_angstrom": 0.107, "dopants": {"Ga": {"effective_coordination_number": 3.96, "oxygen_bond_angstrom": 1.859, "share_of_its_oxygens_on_Si": 0.31, "share_of_its_oxygens_on_Hf": 0.69}, "Li": {"effective_coordination_number": 3.85, "oxygen_bond_angstrom": 2.066, "share_of_its_oxygens_on_Si": 0.59, "share_of_its_oxygens_on_Hf": 0.53}}, "Si_O_Si_bridges": 44, "oxygens_on_one_Si": 8, "O_O_bonds": 0}, "structure_from_the_learned_potentials": {"cell_angstrom": [10.5, 10.5, 28.0], "elements": "O Si O O O O Si O O O Si O O Si O O Si Si Si O O Si O O O Si Si O Si O O O Si O O Si Si O O Si O Si O Si O O O O Si Si O O Si O O Si O O Si O O O O O O O Si O O O Si O O O Hf O O O O O Hf O O Hf O O Hf O O O Hf O O O Hf O O O Hf O Hf O O O O O O O O O O O Hf O O Hf Hf Hf O O Hf O O Hf Hf Hf Hf Hf Hf Hf O O O Hf Hf Hf O O O O O O Hf O Li Ga Li O O Li O Li Ga O Ga Ga O O O O", "tags": "0100100010110011011101001011001101001001100010000001001000010111011011111122122211121122122121122121112221121222221121222221212221111111211112121111111111111111", "positions_angstrom": [[7.891, 5.193, 6.431], [9.184, 1.896, 10.727], [6.822, 0.282, 8.161], [1.609, 0.13, 8.111], [2.304, 0.928, 10.114], [0.536, 1.276, 5.99], [8.693, 3.921, 7.095], [8.406, 7.182, 8.132], [2.009, 2.958, 14.366], [0.491, 7.145, 8.025], [8.738, 4.855, 10.17], [7.812, 1.706, 9.934], [2.058, 3.404, 5.481], [9.74, 7.282, 9.071], [9.883, 6.021, 10.118], [6.855, 8.564, 9.941], [4.563, 2.6, 8.37], [3.324, 10.072, 10.305], [2.338, 5.388, 11.505], [7.351, 5.723, 10.357], [5.439, 8.671, 7.864], [9.779, 9.321, 11.605], [3.94, 5.146, 5.342], [1.858, 6.798, 5.752], [2.448, 6.202, 10.064], [4.308, 0.776, 6.041], [6.41, 7.078, 10.54], [3.448, 9.646, 11.825], [6.03, 9.64, 9.015], [7.02, 7.79, 5.958], [6.795, 8.021, 14.503], [2.867, 0.429, 14.312], [7.302, 1.797, 8.427], [9.783, 8.634, 10.049], [4.41, 7.724, 5.597], [0.564, 7.515, 6.428], [7.603, 7.467, 13.22], [9.622, 7.086, 5.8], [4.414, 2.258, 5.292], [3.349, 3.236, 11.283], [9.353, 0.537, 11.652], [1.221, 1.483, 8.914], [6.127, 2.892, 8.467], [3.434, 6.524, 6.078], [8.398, 6.233, 16.911], [3.928, 3.719, 7.415], [5.436, 10.142, 5.684], [4.317, 1.161, 7.633], [8.194, 6.815, 6.552], [3.628, 3.622, 5.826], [8.135, 2.38, 7.143], [1.826, 3.873, 10.906], [0.884, 2.815, 6.41], [3.536, 6.479, 7.688], [10.32, 1.78, 9.567], [1.424, 10.497, 6.49], [8.848, 4.271, 8.656], [2.868, 0.084, 5.753], [5.616, 8.594, 6.248], [9.102, 3.538, 11.121], [0.703, 9.109, 6.171], [6.322, 7.327, 12.137], [3.821, 4.724, 11.857], [4.883, 10.408, 9.856], [10.112, 3.799, 6.322], [3.988, 2.893, 9.836], [3.518, 7.146, 9.223], [1.507, 2.741, 7.927], [4.951, 6.804, 9.9], [8.637, 8.54, 12.48], [3.239, 1.971, 14.015], [3.03, 8.688, 9.377], [4.884, 5.221, 17.098], [6.606, 0.751, 19.139], [10.091, 0.629, 21.178], [8.343, 10.013, 20.891], [10.05, 1.185, 18.884], [6.591, 9.691, 22.703], [8.342, 7.289, 20.699], [8.339, 2.039, 20.692], [10.011, 5.047, 17.176], [3.092, 5.384, 15.305], [3.285, 3.047, 18.175], [4.84, 8.543, 22.28], [10.118, 6.103, 19.007], [1.091, 8.616, 15.023], [1.34, 8.545, 22.284], [1.339, 4.766, 20.894], [6.291, 3.1, 18.203], [4.84, 10.014, 20.889], [8.34, 3.29, 22.278], [6.418, 0.299, 14.337], [8.341, 4.764, 20.892], [1.204, 6.224, 16.817], [8.338, 7.52, 18.532], [3.092, 1.998, 22.647], [3.095, 7.249, 22.656], [0.971, 3.456, 17.186], [6.59, 5.878, 21.183], [3.078, 0.688, 19.1], [0.116, 9.82, 16.191], [3.308, 8.002, 13.865], [4.838, 4.766, 20.892], [6.587, 7.25, 22.651], [6.589, 1.998, 22.646], [2.742, 5.923, 18.975], [4.583, 2.595, 14.737], [4.836, 7.29, 20.696], [7.181, 8.786, 17.672], [4.838, 2.039, 20.692], [10.087, 1.997, 22.651], [1.34, 10.015, 20.891], [3.09, 0.629, 21.177], [1.337, 7.292, 20.701], [4.792, 0.443, 17.007], [8.143, 1.868, 18.423], [8.342, 8.542, 22.282], [2.98, 4.876, 17.293], [3.089, 9.691, 22.704], [1.337, 2.042, 20.694], [4.839, 3.29, 22.278], [10.092, 9.689, 22.707], [10.088, 7.247, 22.66], [1.345, 7.404, 18.55], [10.09, 5.88, 21.186], [1.457, 1.93, 18.514], [1.338, 3.292, 22.28], [6.592, 0.627, 21.176], [3.089, 5.88, 21.184], [7.039, 9.563, 15.82], [2.684, 8.526, 17.708], [7.966, 2.672, 13.751], [8.692, 3.734, 17.909], [6.539, 2.097, 15.029], [6.767, 4.9, 17.462], [4.891, 1.745, 18.571], [6.589, 4.438, 22.705], [6.889, 6.119, 19.047], [10.197, 8.59, 17.917], [9.932, 4.311, 15.207], [8.881, 9.487, 15.369], [10.09, 4.438, 22.708], [1.989, 6.787, 14.547], [3.088, 4.438, 22.708], [8.961, 0.859, 13.906], [0.524, 2.757, 15.335], [4.836, 4.668, 15.062], [7.555, 1.199, 16.591], [0.716, 9.305, 12.272], [4.917, 8.569, 13.05], [3.527, 2.111, 12.377], [1.988, 4.547, 8.991], [2.279, 9.508, 13.289], [1.55, 6.049, 12.701], [8.3, 4.429, 14.269], [3.221, 10.159, 17.372], [1.612, 0.57, 17.052], [6.843, 4.272, 15.465], [10.268, 1.144, 15.26], [8.303, 6.02, 13.384]]}, "structure_after_r2SCAN": {"cell_angstrom": [10.5, 10.5, 28.0], "elements": "O Si O O O O Si O O O Si O O Si O O Si Si Si O O Si O O O Si Si O Si O O O Si O O Si Si O O Si O Si O Si O O O O Si Si O O Si O O Si O O Si O O O O O O O Si O O O Si O O O Hf O O O O O Hf O O Hf O O Hf O O O Hf O O O Hf O O O Hf O Hf O O O O O O O O O O O Hf O O Hf Hf Hf O O Hf O O Hf Hf Hf Hf Hf Hf Hf O O O Hf Hf Hf O O O O O O Hf O Li Ga Li O O Li O Li Ga O Ga Ga O O O O", "tags": "0100100010110011011101001011001101001001100010000001001000010111011011111122122211121122122121122121112221121222221121222221212221111111211112121111111111111111", "positions_angstrom": [[7.891, 5.193, 6.431], [9.18, 1.928, 10.736], [6.822, 0.282, 8.161], [1.609, 0.13, 8.111], [2.325, 0.942, 10.093], [0.536, 1.276, 5.99], [8.693, 3.921, 7.095], [8.406, 7.182, 8.132], [2.001, 2.843, 13.969], [0.491, 7.145, 8.025], [8.739, 4.878, 10.157], [7.813, 1.75, 9.929], [2.058, 3.404, 5.481], [9.74, 7.282, 9.071], [9.871, 6.046, 10.126], [6.861, 8.561, 9.908], [4.563, 2.6, 8.37], [3.318, 10.067, 10.292], [2.283, 5.338, 11.443], [7.33, 5.719, 10.301], [5.439, 8.671, 7.864], [9.783, 9.349, 11.516], [3.94, 5.146, 5.342], [1.858, 6.798, 5.752], [2.46, 6.121, 9.997], [4.308, 0.776, 6.041], [6.401, 7.076, 10.494], [3.456, 9.645, 11.805], [6.03, 9.64, 9.015], [7.02, 7.79, 5.958], [6.796, 8.03, 14.396], [3.016, 0.362, 14.263], [7.302, 1.797, 8.427], [9.759, 8.668, 9.966], [4.41, 7.724, 5.597], [0.564, 7.515, 6.428], [7.605, 7.492, 13.112], [9.622, 7.086, 5.8], [4.414, 2.258, 5.292], [3.332, 3.203, 11.274], [9.336, 0.541, 11.611], [1.221, 1.483, 8.914], [6.127, 2.892, 8.467], [3.434, 6.524, 6.078], [8.448, 6.265, 16.494], [3.928, 3.719, 7.415], [5.436, 10.142, 5.684], [4.317, 1.161, 7.633], [8.194, 6.815, 6.552], [3.628, 3.622, 5.826], [8.135, 2.38, 7.143], [1.801, 3.804, 10.895], [0.884, 2.815, 6.41], [3.536, 6.479, 7.688], [10.316, 1.772, 9.561], [1.424, 10.497, 6.49], [8.848, 4.271, 8.656], [2.868, 0.084, 5.753], [5.616, 8.594, 6.248], [9.14, 3.576, 11.095], [0.703, 9.109, 6.171], [6.297, 7.356, 12.072], [3.766, 4.693, 11.858], [4.872, 10.41, 9.832], [10.112, 3.799, 6.322], [3.927, 2.969, 9.78], [3.501, 7.131, 9.219], [1.507, 2.741, 7.927], [4.944, 6.792, 9.864], [8.645, 8.568, 12.388], [3.306, 1.909, 13.863], [3.016, 8.671, 9.375], [4.929, 5.251, 16.664], [6.678, 0.768, 18.704], [10.154, 0.644, 20.736], [8.406, 10.028, 20.449], [10.107, 1.19, 18.406], [6.654, 9.706, 22.261], [8.405, 7.304, 20.257], [8.401, 2.055, 20.25], [10.045, 5.087, 16.78], [3.059, 5.296, 14.923], [3.363, 3.04, 17.736], [4.903, 8.558, 21.838], [10.199, 6.117, 18.576], [1.039, 8.734, 14.713], [1.402, 8.56, 21.842], [1.402, 4.782, 20.452], [6.326, 3.137, 17.848], [4.903, 10.029, 20.447], [8.402, 3.306, 21.836], [6.353, 0.303, 13.99], [8.404, 4.779, 20.45], [1.232, 6.298, 16.398], [8.387, 7.535, 18.135], [3.154, 2.013, 22.206], [3.158, 7.264, 22.214], [1.03, 3.503, 16.802], [6.653, 5.893, 20.741], [3.15, 0.696, 18.638], [0.049, 9.904, 15.924], [3.335, 7.987, 13.795], [4.901, 4.781, 20.45], [6.65, 7.265, 22.209], [6.652, 2.014, 22.204], [2.797, 5.97, 18.544], [4.57, 2.62, 14.613], [4.899, 7.306, 20.254], [7.2, 8.834, 17.406], [4.901, 2.055, 20.25], [10.15, 2.012, 22.209], [1.402, 10.03, 20.449], [3.153, 0.644, 20.735], [1.4, 7.308, 20.26], [4.939, 0.328, 16.591], [8.204, 1.923, 18.039], [8.404, 8.558, 21.84], [3.047, 4.866, 16.914], [3.152, 9.706, 22.262], [1.4, 2.057, 20.252], [4.902, 3.306, 21.836], [10.155, 9.704, 22.265], [10.15, 7.262, 22.218], [1.419, 7.465, 18.139], [10.152, 5.896, 20.744], [1.547, 1.947, 18.102], [1.401, 3.308, 21.838], [6.655, 0.642, 20.734], [3.152, 5.896, 20.742], [6.932, 9.664, 15.61], [2.691, 8.584, 17.201], [7.984, 2.642, 13.348], [8.737, 3.769, 17.485], [6.551, 2.107, 14.648], [6.803, 4.912, 17.058], [4.959, 1.708, 18.148], [6.652, 4.454, 22.264], [6.935, 6.132, 18.62], [10.227, 8.626, 17.59], [9.985, 4.341, 14.8], [8.803, 9.619, 15.127], [10.152, 4.453, 22.266], [1.958, 6.791, 14.384], [3.151, 4.454, 22.266], [8.905, 0.762, 13.703], [0.542, 2.79, 14.998], [4.857, 4.724, 14.699], [7.543, 1.277, 16.206], [0.761, 9.356, 12.074], [4.926, 8.689, 13.008], [3.693, 2.008, 12.241], [2.365, 4.393, 8.913], [2.243, 9.474, 13.241], [1.457, 6.083, 12.55], [8.342, 4.392, 13.902], [3.256, 10.19, 16.716], [1.653, 0.629, 16.62], [6.876, 4.266, 15.064], [10.226, 1.215, 14.973], [8.323, 6.05, 13.146]]}, "run_times": ["melt and quench of 2 cells with the learned potential PET-MAD, 64 runs (160 atoms): 3,092 to 6,317 s each on 4 vCPUs (AMD EPYC, Intel Xeon).", "r²SCAN relaxation, 128 runs (160 atoms): 94 to 675 s each on 16 vCPUs (AMD EPYC, Intel Xeon).", "HSE06 single point, 4 runs (160 atoms): 408 to 799 s each on 16 vCPUs (AMD EPYC, Intel Xeon)."]}